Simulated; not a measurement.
{"formula": "Mg2Cr2O7", "space_group": "C2/m", "property": "electric field gradients and quadrupole couplings", "method": {"name": "r²SCAN+U (U = 1 eV on Cr)", "program": "dft", "known_error": "In our tests on 74 crystals, none a known magnet or with a U, 83 quadrupole couplings lay typically 10% from the measured ones, but small ones can be far off, and in four salts with nearly degenerate d orbitals Fe's Mössbauer splittings were mostly 1.6 to 3 times too large."}, "notes": ["The gradients are for atoms at rest. Vzz is the tensor's principal value of largest size. A coupling is the size of eQVzz/h, for the isotope's tabulated quadrupole moment Q (Stone, IAEA, INDC(NDS)-0833, 2021). A site's number counts its element's sites in the structure's order.", "The gradients are those of the magnetic state, whose order, uneven filling of the orbitals or slight distortion can give a site a gradient or an asymmetry that the structure's symmetry forbids. Where it makes a site's atoms differ, the largest is given. An NQR line leaves out the hyperfine field of that order, which would split it.", "The remaining notes are on the crystal's structure and ground state.", "r²SCAN+U can choose the wrong magnetic order, or give one to a crystal that really has none."], "caution": "Some of these results are doubtful; see the notes after them.", "structure": {"cell": {"a": 6.109, "b": 8.725, "c": 4.924, "beta": 100.74}, "sites": [["Mg", "4g", 0, 0.3161, 0], ["Cr", "4i", 0.2511, 0, 0.3893], ["O", "2c", 0, 0, 0.5], ["O", "4i", 0.4227, 0, 0.7191], ["O", "8j", 0.2258, 0.1638, 0.2032]], "relaxed_in": "r²SCAN+U (U = 1 eV on Cr)", "starting_structure": "a calculated one from the Alexandria database"}, "values": {"sites": {"Mg": {"Vzz_1e21_V_per_m2": 0.52, "asymmetry": 0.67, "Vzz_axis": "along c", "isotope": "25Mg", "quadrupole_coupling_size_MHz": 2.5, "highest_NQR_line_MHz": 0.698}, "Cr": {"Vzz_1e21_V_per_m2": -0.73, "asymmetry": 0.62, "isotope": "53Cr", "quadrupole_coupling_size_MHz": 2.64, "highest_NQR_line_MHz": 1.4}, "O1": {"Vzz_1e21_V_per_m2": 2.32, "asymmetry": 0.85, "isotope": "17O", "quadrupole_coupling_size_MHz": 1.43, "highest_NQR_line_MHz": 0.389}, "O2": {"Vzz_1e21_V_per_m2": 4.65, "asymmetry": 0.17, "isotope": "17O", "quadrupole_coupling_size_MHz": 2.88, "highest_NQR_line_MHz": 0.858}, "O3": {"Vzz_1e21_V_per_m2": 5.1, "asymmetry": 0.67, "isotope": "17O", "quadrupole_coupling_size_MHz": 3.16, "highest_NQR_line_MHz": 0.881}}}, "ground_state": {"method": "r²SCAN+U", "program": "dft", "energy_above_hull_meV_per_atom": 80, "magnetic_order": "ferromagnetic", "kind_of_order_is_decided_in_this_method": false}, "notes_on_the_results": {"notes": ["Where the asymmetry is near 1, Vzz's sign and axis say little.", "The remaining notes are on the crystal's structure and ground state.", "The crystal's relaxation moved far from the starting structure.", "The crystal's relaxation began in space group C2/c with 22 atoms in the primitive cell, and ended within 0.03 Å of the higher symmetry of space group C2/m.", "Another structure of this formula, one built by analogy with a form of Mg₂V₂O₇, in space group P-1, lies 33 meV per atom below the crystal.", "The magnetic order is undecided, since the lowest states are too close to rank with confidence.", "The electrons with a U may settle in several states, and this is the lowest that a search found in this cell.", "In our tests on oxides of tetravalent or pentavalent Cr, so narrow a gap in r²SCAN with a U was typically a quarter of HSE06's. So it may be several times too narrow, though the only one that we could set against measurement was too wide."]}, "run_times": {"this_property": ["r²SCAN+U single point with electric field gradients (22 atoms, 147 k-points, spin-polarised): 25 s on 16 vCPUs (AMD EPYC)."]}}